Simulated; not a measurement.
{"property": "capture of carriers at a defect's level", "host": "silicon", "formula": "Si", "space_group": "Fd-3m", "defect": "W on a site of Si", "symbol": "W_Si", "level": "(0/-1)", "series": ["Capture at the levels of W_Si in silicon", "Capture at the (0/-1) level of W_Si in silicon, alone and with a neighbouring defect", "Capture at the (0/-1) level of defects on a site of Si in silicon", "Capture at the (0/-1) level of W on a group-IV site, in several hosts"], "method": "Every value is calculated by DFT, and not measured, in our plane-wave PAW DFT code. Each is under its method's name: the screened hybrid HSE06; DD-r²SCAN, which is r²SCAN with a share of 1/ε∞ = 0.089 of unscreened exact exchange; the middle-range hybrid HISS; or plain r²SCAN, whose gap is too narrow. The cell has 216 sites, on r²SCAN's lattice, with a shifted 2×2×2 k-mesh and smooth cutoffs centred on 330 eV (HSE06, DD-r²SCAN, HISS and r²SCAN). Each charge's start came from a search of many sites, shapes and spins in r²SCAN and HSE06. HSE06 relaxed those starts. To find two states that a downhill path joins, one charge's structure is then given the other charge and relaxed. Each method relaxed both states at those spins, and followed each along the line through the minima, with closed shells kept unpolarised. Lower electronic states were searched for at both minima's structures, and not at the other points. The points take a looser SCF tolerance than the default, which moved a test's energy by under 0.2 meV. Where the carrier leaves its orbital on the defect, the difference of the two curves is extended as a straight line. Levels have Kumagai and Oba's correction (Phys. Rev. B 89, 195205), and count from that method's own band edges. Cross-sections follow Alkauskas, Yan and Van de Walle (Phys. Rev. B 90, 075202), on each method's anharmonic curves. All take HSE06's electron–phonon coupling with the bands within 26 meV of the edge, uncorrected for the cell's charge, and a point charge's Sommerfeld factor at HSE06's harmonic mean mass. That analysis is by our own code. There is no spin–orbit coupling, dispersion term, vibrational entropy or narrowing of the gap by vibrations.", "lab_check": {"result": "This kind missed most of the marks that were set before it was compared with measurements. Only its levels passed. The figures are HSE06's, mostly for Si, Ge and GaN, and no gate oxide or silicon nitride was checked.", "levels": "Passed in HSE06 and DD-r²SCAN, and missed in the other two. 55 of 57 were found, and missed by 0.13 eV on average (10% of the gap), and by up to 0.67. DD-r²SCAN's missed by 0.13, HISS's by 0.18 and r²SCAN's by 0.28. Differences within a host missed by 0.14 eV, which is 90% of their mean size, though those over 0.2 eV had the right sign in 93% of pairs. The only three in oxides (Ga₂O₃ and ZnO) were all about 0.4 eV too shallow (34 to 71% of their depth). HSE06's gaps of GaN and AlN are 8% too narrow, and the other hybrids' 5 to 16% too wide. Oxides' gaps may be further off.", "relaxation_energies": "Missed. 20 were too large by 0.17 eV on average (53% of the measured mean), as an offset and not a factor, and the other hybrids' were larger still. In GaN about 0.07 eV of that comes from how the measured ones are defined. Changes within a host were good to 28%, and those over 0.1 eV had the right sign in 96% of pairs. Ten phonon energies were 37% too low, largely as they leave out the ions beyond the cell.", "light": "Missed. All 16 energies were too low, by 0.45 eV on average (17%; DD-r²SCAN's missed by 12% and HISS's by 11%) and by up to 1.3 in ZnO, though changes over 0.2 eV within a host all had the right sign. Ten widths in GaN were within 11% on average, but their order was unreliable.", "cross_sections": "Missed badly. 30 of 44 got a value. The 16 that release under three times their relaxation energy were off by a median factor of 10, and by up to 10⁵. The other 14 were off by a median factor of about 6,000, and by up to 10¹⁰ or more, nearly all too low, as were all 7 at attractive centres.", "barriers": "Missed. The cross-sections' own had a value for only 11, which missed by 0.02 eV on average, or as much as their size. Of the 16 classical barriers on the curves, 8 were under 0.1 eV, and the rest were 0.12 to 2.3 eV. So a high barrier or a small cross-section here doesn't show that the real capture is slow."}, "known_error": "A random sample, of 69 levels of 25 defects, was repeated in HSE06 in a cell about twice as large, at one k-point. In gaps over 2 eV the levels moved by 0.3% of the gap on average, the relaxation energies by 1.5% of their mean and the barriers by 5% of theirs. In narrower gaps those were 1.3%, 7% and 27%, the last mostly in a few cases. Cross-sections typically moved under twofold, but at worst by over 10⁵ (in Ge). By the later, fuller set of those repeats, about one in nine distances between the minima, and one in seven Huang–Rhys factors, moved by 10% or more. Searching 26 crossings in all coordinates changed their barriers by about 20% of their mean, and lowered 5 by over 0.1 eV. In a small cell, VASP's HSE06 repeated 172 sums of the two relaxation energies to 0.3% of their mean in the wider gaps, and to 0.5% in the narrower. In one more it ended in another electronic state, and was 55% higher. A barrier that rests on an extended curve is rough. Searching 47 defects again, with three times the random moves, found a state that was over 0.1 eV lower at 5 of their 154 stable charges (3%), all in oxides.", "definitions": "Q is the mass-weighted distance along the straight line from the higher charge's minimum (x = 0) to the lower's (x = 1). A charge's relaxation energy is its energy at the other's structure above its own minimum. Its phonon energy is from the cell's curvature along Q about that minimum, and its Huang–Rhys factor counts the phonons in its relaxation. A barrier on the curves is the least classical energy at which the two states meet, with the carrier at its band's edge. Tunnelling or a crossing off the line can make a real activation energy far lower, and a repulsive centre's field adds to it. Marcus's is (released − λ)²/4λ, for the mean relaxation energy λ, where the two are within twofold. A capture is inverted if it releases more than the final charge's relaxation energy. Light's energies are vertical ones, between the level and that band's edge. They're given where they lie in the gap and both charges keep the carrier on the defect, and don't show that it glows. A width is at half height, for a Gaussian. It takes one vibration along the line for all those in the cell, and so is narrower than they would give wherever soft and stiff ones both take part. A cross-section is for direct capture by many phonons alone, into one final structure, and is the coefficient over √(3kT/m), with the density-of-states mass. It leaves out capture through excited or hydrogen-like states, other vibrations, Auger capture and light, so a real one can be far larger. The carrier is taken to be in its band, though many oxides trap holes by themselves. A host's atom between the sites, with an empty site beside it, has sometimes just swung aside by about 1 Å, with its bonds whole. A small v is a vacancy.", "notes_with_values_in_HSE06_unless_they_name_another_method": ["Some of these results are doubtful; see the notes after them."], "band_gap_eV": {"HSE06": 1.14, "DD-r²SCAN": 1.15, "HISS": 1.42, "r²SCAN": 0.77}, "level_above_valence_band_eV": {"HSE06": 1.1, "DD-r²SCAN": 1.08, "HISS": 1.42, "r²SCAN": 0.81}, "distance_between_the_minima_u½Å": {"HSE06": 0.61, "DD-r²SCAN": 0.59, "HISS": 0.6, "r²SCAN": 0.55}, "longest_move_of_an_atom_Å": {"HSE06": 0.04, "DD-r²SCAN": 0.04, "HISS": 0.04, "r²SCAN": 0.03}, "states": [{"charge": 0, "net_spin_μB": 2, "structure_in_HSE06": "One W lies on a 4-fold site of Si, with 4 Si at 2.45 Å.", "relaxation_energy_eV": {"HSE06": 0.05, "DD-r²SCAN": 0.05, "HISS": 0.06, "r²SCAN": 0.04}, "phonon_energy_meV": {"HSE06": 35, "DD-r²SCAN": 35, "HISS": 36, "r²SCAN": 34}, "Huang_Rhys_factor": {"HSE06": 1.5, "DD-r²SCAN": 1.5, "HISS": 1.6, "r²SCAN": 1.2}}, {"charge": -1, "net_spin_μB": 1, "structure_in_HSE06": "One W lies on a 4-fold site of Si, with 4 Si at 2.41 Å.", "relaxation_energy_eV": {"HSE06": 0.05, "DD-r²SCAN": 0.05, "HISS": 0.06, "r²SCAN": 0.04}, "phonon_energy_meV": {"HSE06": 35, "DD-r²SCAN": 35, "HISS": 37, "r²SCAN": 34}, "Huang_Rhys_factor": {"HSE06": 1.5, "DD-r²SCAN": 1.4, "HISS": 1.5, "r²SCAN": 1.2}}], "electron_capture": {"reaction": "W_Si(0) + e⁻ → W_Si(-1)", "centre": "neutral", "energy_released_eV": {"HSE06": 0.04, "DD-r²SCAN": 0.06, "HISS": 0.0, "r²SCAN": -0.04}, "barrier_on_the_curves_eV": {"HSE06": 0.0, "DD-r²SCAN": 0.0, "HISS": 0.01, "r²SCAN": 0.04}, "Marcus's_barrier_eV": {"HSE06": 0.0, "DD-r²SCAN": 0.0, "HISS": 0.01, "r²SCAN": 0.04}, "absorbed_light_that_frees_the_carrier_eV": {"HSE06": 0.09, "DD-r²SCAN": 0.11, "HISS": 0.06}, "direct_multiphonon_cross_section_at_300_K_cm²": {"HSE06": 2.4e-15, "DD-r²SCAN": 3.6e-15, "HISS": 6.7e-16, "r²SCAN": 7e-17}, "its_range_among_the_hybrids_in_decades": 0.7, "in_HSE06": {"coupling_eV_per_u½Å": 0.025, "coupling_taken_at": "W_Si(-1)", "Sommerfeld_factor_at_300_K": 1.0, "coefficient_at_300_K_cm³_per_s": 5e-08, "cross_section_cm²": {"150 K": 4.1e-15, "450 K": 1.7e-15}, "its_activation_energy_near_300_K_eV": -0.02}}, "hole_capture": {"reaction": "W_Si(-1) + h⁺ → W_Si(0)", "centre": "attractive", "energy_released_eV": {"HSE06": 1.1, "DD-r²SCAN": 1.08, "HISS": 1.42, "r²SCAN": 0.81}, "barrier_on_the_curves_eV": {"HSE06": "over 2.5", "DD-r²SCAN": "over 2.5", "HISS": "over 2.5", "r²SCAN": "over 2.5"}, "Marcus's_barrier_eV": {"HSE06": "over 2.5", "DD-r²SCAN": "over 2.5", "HISS": "over 2.5", "r²SCAN": "over 2.5"}, "emitted_light_eV": {"HSE06": 1.05, "DD-r²SCAN": 1.03, "HISS": 1.36, "r²SCAN": 0.77}, "its_width_at_0_K_eV": {"HSE06": 0.1, "DD-r²SCAN": 0.1, "HISS": 0.11, "r²SCAN": 0.09}, "absorbed_light_that_frees_the_carrier_eV": {"DD-r²SCAN": 1.14}, "doubts_on_the_cross_section": "In HSE06 the capture releases over three times its relaxation energy, where one vibration gives far too little, and other routes usually take over. The coupling along the line is very weak, as it is where symmetry forbids it, so other vibrations, or a band just past the edge, may carry the capture. An attractive centre often captures much faster through its hydrogen-like states.", "direct_multiphonon_cross_section_at_300_K_cm²": {"HSE06": "under 1e-24", "DD-r²SCAN": "under 1e-24", "HISS": "under 1e-24", "r²SCAN": "under 1e-24"}, "in_HSE06": {"coupling_eV_per_u½Å": 0.0001, "coupling_taken_at": "W_Si(-1)", "Sommerfeld_factor_at_300_K": 6.9}}, "agreement_between_methods": {"the_level_lies": {"in the gap's upper half": "HSE06, DD-r²SCAN and HISS", "outside the gap": "r²SCAN"}, "the_lower_barrier_on_the_curves_is": {"the electron's": "HSE06, DD-r²SCAN, HISS and r²SCAN"}, "the_electron's_capture_is": {"not inverted": "HSE06, HISS and r²SCAN", "inverted": "DD-r²SCAN"}, "the_hole's_capture_is": {"inverted": "HSE06, DD-r²SCAN, HISS and r²SCAN"}, "range_of_λ_among_the_hybrids_as_percent_of_its_mean": 12}, "atoms_in_HSE06": {"orbital_that_takes_the_carrier": "By Löwdin's projections at x = 0.5 and one k-point, which can make like atoms differ, it has 64% on W1 (mostly d), and 4% on the half of the atoms that is furthest from the defect.", "bonds_and_near_distances_that_change_most_Å_from_0_to_-1": ["Si4–W1 2.447 → 2.412", "Si3–W1 2.446 → 2.412", "Si2–W1 2.446 → 2.412", "Si1–W1 2.446 → 2.412", "Si5–Si3 2.356 → 2.348", "Si6–Si4 2.356 → 2.348"], "columns": "atom | place at x = 0, in Å from the defect's middle | move to x = 1, in Å | moments at x = 0 and 1, in μB", "nearest_atoms": ["W1 | 0.00 0.00 0.00 | 0.00 0.00 0.00 | 1.56 0.80", "Si1 | 1.41 -1.41 -1.41 | -0.01 0.01 0.03 | 0.04 0.02", "Si2 | 1.41 1.41 1.41 | -0.01 -0.01 -0.03 | 0.04 0.02", "Si3 | -1.41 -1.41 1.41 | 0.01 0.01 -0.03 | 0.04 0.02", "Si4 | -1.41 1.41 -1.41 | 0.01 -0.01 0.03 | 0.04 0.02", "Si5 | -2.74 -2.74 -0.01 | 0.01 0.01 0.00 | 0.02 0.01", "Si6 | -2.74 2.74 0.01 | 0.01 -0.01 0.00 | 0.02 0.01"]}, "curves_in_HSE06": {"columns": "x | Q in u½Å | the cell's energy in eV above its own minimum, of W_Si(0) | of W_Si(-1). Brackets mark a point that the curve leaves out, as one charge's electrons are changing their state there or before it, and a dash one that wasn't obtained.", "points": ["-7.56 | -4.58 | 2.580 | –", "-5.42 | -3.28 | 1.384 | –", "-3.46 | -2.10 | 0.586 | –", "-1.63 | -0.99 | 0.134 | (0.319)", "0.00 | 0.00 | 0.000 | 0.053", "0.25 | 0.15 | 0.003 | 0.030", "0.50 | 0.30 | 0.013 | 0.013", "0.75 | 0.45 | 0.030 | 0.003", "1.00 | 0.61 | 0.053 | 0.000", "2.61 | 1.58 | 0.377 | 0.146", "4.24 | 2.57 | 1.026 | 0.614", "5.84 | 3.53 | 2.001 | 1.414", "7.46 | 4.51 | 3.371 | 2.616"]}, "host_crystal": {"primitive_cell_Å": ["0.0000 2.7221 -2.7221", "-2.7221 -2.7221 0.0000", "0.0000 2.7221 2.7221"], "supercell_matrix": [[-3, -6, -3], [-3, 0, 3], [-3, 0, -3]], "nearest_image_Å": 16.3, "means_over_directions_in_HSE06": {"optical_permittivity": 11.22, "static_permittivity": 11.2}, "masses_of_one_band_and_valley_in_HSE06": {"electron": {"density_of_states": 0.32, "harmonic_mean": 0.26}, "hole": {"density_of_states": 0.57, "harmonic_mean": 0.22}}}, "notes_on_the_results": {"notes_with_values_in_HSE06_unless_they_name_another_method": ["In r²SCAN the level lies outside the gap, so one of the two charges would give up its carrier to a band."]}, "run_times": ["HSE06 relaxation and search for lower electronic states in our DFT code, 3 runs (216 atoms): 35 to 61 s each on one H100.", "HSE06 in our DFT code: both charges' relaxations, the points of both curves, and the searches for lower electronic states (216 atoms): 590 s on one H100.", "HSE06 relaxation of the perfect supercell, and band edges in the primitive cell, in our DFT code (216 atoms): 14 s on one H100.", "HSE06 electron–phonon couplings with the band edges in our DFT code (216 atoms): 268 s on one H100.", "DD-r²SCAN in our DFT code: both charges' relaxations, the points of both curves, and the searches for lower electronic states (216 atoms): 482 s on one H100.", "DD-r²SCAN relaxation of the perfect supercell, and band edges in the primitive cell, in our DFT code (216 atoms): 18 s on one H200.", "HISS in our DFT code: both charges' relaxations, the points of both curves, and the searches for lower electronic states (216 atoms): 556 s on one H100.", "HISS relaxation of the perfect supercell, and band edges in the primitive cell, in our DFT code (216 atoms): 37 s on one H200.", "r²SCAN in our DFT code: both charges' relaxations, the points of both curves, and the searches for lower electronic states (216 atoms): 1,711 s on 32 vCPUs (AMD EPYC).", "r²SCAN relaxation of the perfect supercell, and band edges in the primitive cell, in our DFT code (216 atoms): 31 s on 32 vCPUs (AMD EPYC)."]}